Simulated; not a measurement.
{"fragment": "AlH2(CH3)", "formula": "AlCH5", "face": "NiAl(100)", "about": "Part of a network of reactions for the thermal atomic layer deposition of NiAl on itself. The slab was cut from the crystal at rev-vdW-DF2's lattice (a = 2.881 Å), and is 8.6 Å thick, with its lowest 57% of atoms held and Al outermost. In rev-vdW-DF2 its surface energy is 26% above that of the lowest face that was tried, (110), at chemical potentials midway between those of the film's equilibria with its two neighbouring solids. In rev-vdW-DF2's tests of this slab with Cl, CO and an adatom, a finer k-mesh than the energies' moved an energy of adsorption by up to 0.02 eV (1.4%), a wider cell (where the site was the same) by 0.007 eV (0.4%), and more held layers by 0.03 eV (1.9%), where the percentages are of those energies' mean size.", "method": "Plane-wave PAW DFT. rev-vdW-DF2 made the structures and vibrations, from starts that learned potentials proposed, and r²SCAN+rVV10, optB88-vdW and RPBE are single points on those structures. optB88-vdW is close kin to rev-vdW-DF2, so their agreement shows little, and RPBE has no dispersion, so it binds large fragments too weakly. A star marks what is adsorbed. Each fragment is alone in its cell on a clean face, where a film that grows is crowded and rough. Energies are electronic, with no zero-point energy unless they say so. The slab is Al48Ni36, with its lowest 48 atoms held, in a cell of 1.00 nm² by 25 Å, with a dipole correction. Its k-mesh is 2×2 shifted for structures and 3×3 shifted for energies, which are extrapolated from a Gaussian smearing of 0.2 eV. Each energy had a search for lower electronic states. rev-vdW-DF2's also tested for a magnet, and the other methods have spin only where it found one. Free molecules and solids were relaxed in rev-vdW-DF2 too, in cells and meshes of their own, and each method has one cutoff for them and the slab. Atoms count as bonded within 1.22 times the sum of their covalent radii plus 0.1 Å, and hollows of different stacking aren't told apart. Wavenumbers are with the slab held still, so by the reduced mass the stretch of a bond to one of its atoms is too low, by up to about half where that atom is much the lighter.", "search": "The learned potential PET-MAD relaxed 40 starts, which were made by docking it at random sites. It then tried 16 changes to the lowest. Another learned potential relaxed 96 more starts. DFT relaxed 1 of the proposed structures.", "known_errors": ["Against 9 binding energies of H, O and small molecules on Ru, Rh and Ir, derived from measurements, the mean absolute error was 0.33 eV (29% of the mean size) in rev-vdW-DF2, 0.49 (43%) in r²SCAN+rVV10, 0.33 (29%) in optB88-vdW and 0.29 (25%) in RPBE. In rev-vdW-DF2, all of them were too strong. RPBE's error is mostly that of NH₃ and two alkanes, which it binds too weakly or not at all. In rev-vdW-DF2, 7 differences between them of over 0.2 eV (0.61 on average) were 25% off, and 100% had the right sign. So rev-vdW-DF2 missed our pass mark (0.2 eV and 25%, with differences under 50% off and 85% right in sign). Trends between faces are barely tested. No measured case had a halogen, a precursor or a large ligand, or was on Mo or a compound.", "In all 26 whole reactions that were checked against tabulated enthalpies (of metal halides, carbonyls and RuO₄), all four methods put the way from the gaseous precursor to the film too far uphill, by a mean 1.6 to 1.9 eV a molecule (47% to 57% of the mean size). Their spread doesn't show this error, and how it's shared among the steps is unknown.", "A random 75 early fragments were searched again, about three times as hard and from another seed. In rev-vdW-DF2 that found a state over 0.1 eV lower (3% of a mean formation energy) in 6 of them, by at most 0.8 eV. The larger ones among them had had about 50 to 65 starts on PET-MAD, where later ones have 112."], "first_starts_that_became_something_else_on_PET-MAD": {"AlH(CH3)* + H*": 12, "AlH2* + CH3*": 2}, "adsorption_energy_eV": {"reaction": "AlH2(CH3)(g) → AlH2(CH3)*", "rev-vdW-DF2": -2.76, "r²SCAN+rVV10": -3.06, "optB88-vdW": -2.73, "RPBE": -2.29, "range": "0.77 eV, 28% of their mean size (0.33 eV without RPBE)", "signs": "agree"}, "formation_energy_eV": {"reaction": "Al(solid) + CH4(g) + 0.5 H2(g) → AlH2(CH3)*", "rev-vdW-DF2": -1.18, "r²SCAN+rVV10": -1.32, "optB88-vdW": -1.33, "RPBE": -0.74, "range": "0.59 eV, 52% of their mean size (0.15 eV without RPBE)", "signs": "agree"}, "desorption": {"about": "Whole, by detailed balance with an ideal gas, assuming that every collision sticks with no barrier, on 15 sites a nm². It may react sooner. The adsorbate's atoms vibrate harmonically on a rigid slab, with imaginary modes and those under 50 cm⁻¹ raised to that, which understates the entropy of what is loosely bound.", "°C": [200, 300, 400], "rev-vdW-DF2_zero_point_change_on_adsorbing_eV": 0.07, "free_energy_of_adsorption_at_10_Pa_eV": {"rev-vdW-DF2": [-1.47, -1.21, -0.96], "r²SCAN+rVV10": [-1.77, -1.52, -1.26], "optB88-vdW": [-1.44, -1.19, -0.93], "RPBE": [-1.0, -0.74, -0.49]}, "log10_rate_constant_per_s": {"rev-vdW-DF2": [-11.5, -6.6, -3.2], "r²SCAN+rVV10": [-14.8, -9.3, -5.4], "optB88-vdW": [-11.3, -6.4, -3.0], "RPBE": [-6.5, -2.5, 0.3], "range": [8.3, 6.8, 5.7], "range_without_RPBE": [3.5, 2.9, 2.4]}}, "in_rev-vdW-DF2": {"bonded": "Al to 4 Al; H to 1 Al (×2)", "bonds_to_the_slab_Å": {"Al1–Al(s)": [2.78, 2.78, 2.9, 2.9], "H6–Al(s)": [1.7], "H7–Al(s)": [1.7]}, "own_bonds_Å": {"Al1–C2": 1.97, "C2–H3": 1.1, "C2–H4": 1.1, "C2–H5": 1.1, "Al1–H6": 1.81, "Al1–H7": 1.82}, "bader_charge_e": -0.95, "bader_charges_e": {"Al1": 1.4, "C2": -0.7, "H3": 0.0, "H4": 0.0, "H5": 0.01, "H6": -0.83, "H7": -0.83}, "work_function_eV": {"clean": 4.22, "with_it": 4.27}, "largest_move_of_a_slab_atom_Å": 0.11, "wavenumbers_cm-1": "50 75 82 134 158 184 487 612 631 635 641 976 1012 1163 1395 1397 1458 1505 2933 3014 3018", "structure_Å": "Al1 0.00 0.00 1.98; C2 -0.06 -0.11 3.94; H3 0.45 -1.02 4.29; H4 -1.10 -0.16 4.30; H5 0.42 0.76 4.41; H6 1.74 0.41 1.66; H7 -0.30 1.76 1.66; Al(s) -0.37 2.09 0.00; Al(s) 2.07 0.46 0.00; Al(s) -1.93 -0.38 0.01; Al(s) 0.39 -1.92 0.01"}, "run_times": ["a search for a fragment's poses with the learned potential PET-MAD (91 atoms): 275 s on 16 vCPUs (AMD EPYC).", "relaxations with a learned potential, and not DFT (91 atoms): 11 s on one shared H100.", "rev-vdW-DF2 relaxation of a slab, 2 runs (84 to 91 atoms): 53 to 297 s each on 16 vCPUs (Intel Xeon).", "rev-vdW-DF2 single point on a slab, with a search for lower electronic states, 3 runs (84 to 91 atoms): 25 to 516 s each on 16 vCPUs (AMD EPYC, Intel Xeon).", "r²SCAN+rVV10 single point on a slab, with a search for lower electronic states, 2 runs (84 to 91 atoms): 214 to 226 s each on 16 vCPUs (AMD EPYC, Intel Xeon).", "optB88-vdW single point on a slab, with a search for lower electronic states, 2 runs (84 to 91 atoms): 37 to 103 s each on 16 vCPUs (AMD EPYC, Intel Xeon).", "RPBE single point on a slab, with a search for lower electronic states, 2 runs (84 to 91 atoms): 40 to 58 s each on 16 vCPUs (Intel Xeon).", "rev-vdW-DF2 force constants of an adsorbate by finite differences in the DFT code, 2 runs (91 atoms): 322 to 391 s each on 16 vCPUs (AMD EPYC)."]}